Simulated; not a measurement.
{"fragment": "BH2", "formula": "BH2", "covered_by": "Cl*, 6 in the cell, or 5.6 a nm²", "face": "Rh(211)", "about": "Part of a network of reactions for the thermal atomic layer deposition of Rh on itself. The slab was cut from the crystal at rev-vdW-DF2's lattice (a = 3.811 Å), and is 8.4 Å thick, with its lowest 50% of atoms held. It has (111) terraces three atoms wide, between (100) steps. In rev-vdW-DF2's tests of this slab with Cl, CO and an adatom, a finer k-mesh than the energies' moved an energy of adsorption by up to 0.02 eV (1.3%), a wider cell (where the site was the same) by 0.006 eV (0.4%), and more held layers by 0.03 eV (1.7%), where the percentages are of those energies' mean size. The clean slab has no moment in rev-vdW-DF2, but r²SCAN+rVV10 has a magnetic state that is 2 meV an atom lower, which isn't used.", "method": "Plane-wave PAW DFT in our DFT code. rev-vdW-DF2 made the structures and vibrations, from starts that learned potentials proposed, and r²SCAN+rVV10, optB88-vdW and RPBE are single points on those structures. optB88-vdW is close kin to rev-vdW-DF2, so their agreement shows little. RPBE has no dispersion, so it binds large fragments too weakly, to the slab and to each other. A star marks what is adsorbed. Energies are electronic, with no zero-point energy unless they say so. PET-MAD ran with D3 dispersion. The slab is Rh72, with its lowest 36 atoms held, in a cell of 1.07 nm² by 25 Å, with a dipole correction. Its k-mesh is 2×2 shifted for structures and 3×3 for energies, which are extrapolated from a Gaussian smearing of 0.2 eV. Each energy had a search for lower electronic states. rev-vdW-DF2's also tested for a magnet, and the other methods have spin only where it found one. In a bond or a structure the slab's atoms are marked (s) and the layer's (l), and z is from the slab's highest atom under the layer alone. Atoms count as bonded within 1.22 times the sum of their covalent radii plus 0.1 Å, and hollows of different stacking aren't told apart. Wavenumbers are with the slab held still, so by the reduced mass the stretch of a bond to one of its atoms is too low, by up to about half where that atom is much the lighter. The layer is held still too, so the stretch of a heavy atom's bond to one of its light atoms can be several times too low. The layer's copies are spectators, and whatever the equation names is added to them. Every structure has that same count, which stay whole on the slab but are arranged anew, and its energy is taken against the layer alone, as its own search arranged it, which needn't be the lowest way. What is added can squeeze the spectators into the rest of a small cell, which can cost more than on a wide face at this coverage. Only a metal atom that is added, bare or in a complex, may bond to spectators, and not if one of its ligands is their like. Any other bond to one counts as another species, and so as another step. Whether such a layer would form, or last at a process's temperature, isn't tested here.", "the_layer_alone_in_rev-vdW-DF2": {"copies_by_their_bonds": {"Cl to 3 Rh": 3, "Cl to 2 Rh": 3}}, "known_errors": ["Against 9 binding energies of H, O and small molecules on Ru, Rh and Ir, derived from measurements, the mean absolute error was 0.33 eV (29% of the mean size) in rev-vdW-DF2, 0.49 (43%) in r²SCAN+rVV10, 0.33 (29%) in optB88-vdW and 0.29 (25%) in RPBE. In rev-vdW-DF2, all of them were too strong. RPBE's error is mostly that of NH₃ and two alkanes, which it binds too weakly or not at all. In rev-vdW-DF2, 7 differences between them of over 0.2 eV (0.61 on average) were 25% off, and 100% had the right sign. So rev-vdW-DF2 missed our pass mark (0.2 eV and 25%, with differences under 50% off and 85% right in sign). Trends between faces are barely tested. No measured case had a halogen, a precursor or a large ligand, or was on Mo or a compound.", "That check is of clean faces. Among spectators only two values were checked, water's binding among O on Ru and CO's barrier to burning among O on Rh (with 0.44 of a layer, against the measured 0.5), and the mean absolute error was 0.18 eV (20% of the mean size) in rev-vdW-DF2, 0.33 (37%) in r²SCAN+rVV10, 0.18 (21%) in optB88-vdW and 0.27 (30%) in RPBE. These are too few for a pass.", "A lower arrangement may exist. A fragment that is no step's reactant has seldom had such a start.", "Of 161 random states and tops on covered faces, a search twice as long from another seed found one lower by over 0.1 eV for 29 (18%), by 1.12 eV at most, and only a higher one for 25. It found one for 1 of the 2 that had none.", "In 14 random cases with no spin in the narrower cells, VASP's r²SCAN+rVV10 gave the saddles' heights over their two ends within 0.008 eV of this program's on average (1.0% of their mean size), and 0.04 eV at worst."], "search": "The learned potential PET-MAD relaxed 68 starts, and then 32 changes to the lowest. Some were set aside, as it broke up (27 starts); it bonded to a spectator (11 starts). Another learned potential relaxed the lowest again. DFT relaxed 5 of the proposed structures.", "reaction": "BH3(g) → BH2* + 0.5 H2(g)", "its_energy_eV": {"covered": {"rev-vdW-DF2": -1.94, "r²SCAN+rVV10": -2.32, "optB88-vdW": -1.56, "RPBE": -1.18, "range": "1.14 eV, 65% of their mean size (0.76 eV without RPBE)", "signs": "agree"}, "clean": {"rev-vdW-DF2": -2.59, "r²SCAN+rVV10": -2.85, "optB88-vdW": -2.34, "RPBE": -2.07}}, "rise_from_the_clean_face_eV": {"rev-vdW-DF2": 0.65, "r²SCAN+rVV10": 0.53, "optB88-vdW": 0.77, "RPBE": 0.88, "range": "0.35 eV, 49% of their mean size (0.24 eV without RPBE)", "signs": "agree"}, "in_rev-vdW-DF2": {"bonded": "B to 5 Rh; H to 2 Rh; H to 1 Rh", "bonded_on_the_clean_face": "B to 5 Rh; H to 2 Rh; H to 1 Rh", "bonds_to_the_slab_Å": {"B1–Rh(s)": [2.02, 2.07, 2.1, 2.11, 2.6], "H2–Rh(s)": [1.81, 1.88], "H3–Rh(s)": [1.72]}, "own_bonds_Å": {"B1–H2": 1.45, "B1–H3": 1.4}, "bader_charge_e": 0.15, "bader_charges_e": {"B1": 0.5, "H2": -0.16, "H3": -0.2}, "work_function_eV": {"the_layer_alone": 5.68, "with_it": 5.56}, "wavenumbers_cm-1": "275 391 496 519 616 689 925 1408 1653", "to_the_nearest_spectators_Å": ["H2–Cl(l) 3.09", "H3–Cl(l) 3.54", "B1–Cl(l) 3.59"], "structure_Å": "B1 0.00 0.00 -0.13; H2 -0.83 1.11 0.31; H3 0.54 -0.61 1.01; Rh(s) -0.97 -1.10 -2.27; Rh(s) 1.52 -0.25 -1.51; Rh(s) -0.60 1.52 -1.44; Rh(s) -2.08 -0.26 0.06; Rh(s) 0.12 -2.00 0.09; Cl(l) -3.37 0.48 1.94; Cl(l) 3.77 -2.05 0.93; Cl(l) 2.95 1.50 1.27"}, "run_times": ["a search for a fragment's layers with the learned potential PET-MAD (90 atoms): 3,252 s on 16 vCPUs (AMD EPYC).", "anneals by molecular dynamics, and relaxations with a learned potential, and not DFT (78 atoms): 102 s on one shared H100.", "relaxations with a learned potential, and not DFT, 2 runs (78 to 81 atoms): 1 to 2 s each on one shared H100.", "rev-vdW-DF2 relaxation of a slab in our DFT code, 9 runs (78 to 81 atoms): 85 to 149 s each on 16 vCPUs (AMD EPYC, Intel Xeon).", "rev-vdW-DF2 single point on a slab in our DFT code, with a search for lower electronic states, 3 runs (78 to 81 atoms): 26 to 1,125 s each on 16 vCPUs (AMD EPYC, Intel Xeon).", "a search for a fragment's poses with the learned potential PET-MAD (75 atoms): 155 s on 16 vCPUs (AMD EPYC).", "a search for a fragment's poses among spectators with the learned potential PET-MAD (81 atoms): 228 s on 16 vCPUs (AMD EPYC).", "r²SCAN+rVV10 single point on a slab in our DFT code, with a search for lower electronic states, 2 runs (78 to 81 atoms): 224 to 249 s each on 16 vCPUs (AMD EPYC).", "optB88-vdW single point on a slab in our DFT code, with a search for lower electronic states, 2 runs (78 to 81 atoms): 54 to 74 s each on 16 vCPUs (AMD EPYC).", "RPBE single point on a slab in our DFT code, with a search for lower electronic states, 2 runs (78 to 81 atoms): 60 to 67 s each on 16 vCPUs (AMD EPYC, Intel Xeon).", "rev-vdW-DF2 force constants of an adsorbate by finite differences in our DFT code (81 atoms): 427 s on 16 vCPUs (Intel Xeon)."]}